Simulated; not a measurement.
{"material": "amorphous SiO₂/largely crystalline HfO₂ with an oxide layer of 50% Dy and 50% Pr", "family": "dipole layers between amorphous silica and largely crystalline hafnia", "design": {"dopant": "Pr", "codopant": "Dy", "share": 50}, "added_cations_1e14_per_cm2": {"Dy": 3.63, "Pr": 3.63}, "method": "Learned potentials made this structure. NEP89 quenched the two films, and PET-MAD relaxed them, and then, with every mass set to 25 u, melted the middle of the stack at 5000 K, held it at 3200 K for 4.5 ps, cooled it to 1400 K in 9 ps and then to 100 K, and relaxed it. r²SCAN in our DFT code at 500 eV (PAW, Γ point, dipole correction) then relaxed it for up to 12 steps, towards 0.12 eV/Å. Atoms tagged 0 stayed where the potentials put them, and those tagged 2 moved as one body. The undoped stacks' and crystalline oxides' values were calculated beforehand in our DFT code, with the same PAW files. A threshold shift is the vacuum step of a blank, which is the same stack with a layer of HfO₂, less this stack's. The learned potential is poor for open 4f shells, so it melted Y in place of Dy, and only the DFT relaxation tells the two apart. There Dy is trivalent, with its 4f electrons held in the core, so their levels are left out of the gap. The learned potential is poor for open 4f shells, so it melted La in place of Pr, and only the DFT relaxation tells the two apart. There Pr is trivalent, with its 4f electrons held in the core, so their levels are left out of the gap.", "check_against_measurements": "This method missed its check: for six elements, differences between mean shifts were 0.32 V off, where 0.25 was allowed and predicting no change gives 0.44. That supports a large change's direction, and not its size. The other quantities are unchecked. Measured with Dy alone, in other stacks: about −0.25 V from a 1 nm cap, of which an unknown share reached the interface (Van Elshocht et al., Journal of Vacuum Science and Technology B 27, 209, 2009). No measured shift was compared for Pr.", "limits": "There is no silicon channel, gate metal or fixed charge, and the layer was put at the interface by hand. The potentials have no explicit long-range electrostatics. PET-MAD's energies favour large dipoles more than r²SCAN's do, so it probably exaggerates differences between layers. The slab's free faces can set its gap. The melt's height is fixed by an assumed volume for each oxide, which the added thickness mostly repeats.", "note": "This is one small glass. Its step scatters from glass to glass by 0.6 to 1.2 V, depending on the layer, so only the mean of many is a prediction. A state's shares are as our DFT code divides it among the atoms, and another division would give other shares.", "caution": "Some of these results are doubtful; see the notes after them.", "zero_of_the_shifts": "The blank only adds HfO₂ to HfO₂, which should shift nothing, yet its vacuum step lies 0.26 ± 0.05 V from that of the stack with no layer, for an unknown cause. So the zero of these shifts is unsure by about that much, and those from the blank were mostly more negative than the measured ones.", "threshold_shift_of_all_cells_V": {"mean": -0.549, "standard_error": 0.068, "cells": 128, "mean_from_the_stack_with_no_layer": -0.284}, "r2SCAN": {"vacuum_step_hafnia_less_silica_eV": -0.136, "slab_gap_eV": 3.925, "highest_filled_state_shares": {"Si": 0.01, "O": 0.95, "Hf": 0.02, "Pr": 0.03, "Dy": 0.0}, "lowest_empty_state_shares": {"Si": 0.3, "O": 0.67, "Hf": 0.0, "Pr": 0.01, "Dy": 0.0}, "threshold_shift_V": -1.392, "largest_force_left_eV_per_angstrom": 0.072, "dopants": {"Dy": {"effective_coordination_number": 5.53, "oxygen_bond_angstrom": 2.294, "share_of_its_oxygens_on_Si": 0.14, "share_of_its_oxygens_on_Hf": 0.76}, "Pr": {"effective_coordination_number": 5.13, "oxygen_bond_angstrom": 2.409, "share_of_its_oxygens_on_Si": 0.47, "share_of_its_oxygens_on_Hf": 0.53}}, "Si_O_Si_bridges": 43, "oxygens_on_one_Si": 10, "O_O_bonds": 0}, "structure_from_the_learned_potentials": {"cell_angstrom": [10.5, 10.5, 29.0], "elements": "Si O O O O O O O O O Si O Si O O Si Si Si O O O O Si O O O O O Si O O Si O O O Si Si O O O O O O O O Si O Si O O Si Si Si O Si Si Si Si O O Si O O Si O O O Si O O Si O O O Hf Hf Hf O O Hf Hf O O O O Hf O O O Hf O O Hf O O O Hf O O Hf Hf Hf O Hf O O O O Hf O Hf O O O Hf Hf O O O O Hf O Hf O Hf O O O O Hf O O O O O O O Hf O O O O Hf Hf Pr O Dy O Dy Pr Pr O O O Dy O O Dy O O O Pr O O", "tags": "10111111100010110000100100100100111111000100100010111111100011001100011121121111111122221112121212122121122122222111212221212212122211211121122211111111111111111111", "positions_angstrom": [[6.781, 4.259, 11.502], [1.604, 3.578, 8.521], [8.771, 1.607, 9.75], [1.935, 1.473, 12.206], [10.122, 5.063, 9.489], [8.534, 9.601, 9.577], [7.276, 0.385, 11.661], [1.888, 5.024, 10.628], [5.172, 9.546, 10.637], [5.848, 6.997, 8.883], [1.526, 3.075, 6.987], [8.261, 9.441, 5.256], [8.335, 1.588, 11.32], [1.726, 1.472, 6.922], [10.279, 6.22, 11.931], [9.694, 9.112, 10.634], [8.939, 3.014, 5.902], [4.393, 4.19, 6.929], [9.164, 0.213, 7.379], [5.529, 4.785, 5.871], [3.286, 0.753, 10.077], [5.599, 0.946, 6.085], [9.341, 0.075, 5.762], [8.96, 8.588, 11.952], [7.541, 5.536, 7.441], [2.897, 3.779, 6.324], [4.664, 1.084, 12.263], [0.413, 10.182, 5.5], [8.28, 0.438, 8.7], [4.214, 5.902, 10.759], [4.138, 5.215, 8.162], [7.196, 8.347, 5.888], [3.405, 0.887, 17.905], [5.868, 9.343, 13.13], [0.332, 10.244, 10.967], [0.525, 0.631, 12.324], [1.522, 8.161, 8.845], [8.185, 5.152, 11.594], [1.435, 9.415, 7.74], [3.192, 10.084, 5.852], [8.231, 4.339, 5.199], [9.699, 1.626, 12.2], [5.116, 2.912, 7.625], [6.744, 0.899, 8.415], [8.293, 6.812, 9.737], [7.1, 5.345, 5.881], [7.702, 2.66, 6.926], [7.386, 6.855, 8.384], [2.899, 8.591, 9.645], [7.171, 6.848, 5.201], [1.226, 5.07, 9.179], [5.076, 5.638, 9.412], [3.353, 1.642, 11.441], [7.337, 2.795, 11.663], [3.947, 9.854, 9.581], [9.345, 5.894, 10.638], [5.748, 10.408, 11.947], [1.708, 10.411, 6.483], [7.702, 8.119, 7.418], [9.097, 1.572, 5.111], [9.638, 2.37, 15.196], [3.685, 3.208, 11.159], [4.488, 10.1, 8.081], [6.295, 1.896, 7.223], [0.184, 8.091, 9.771], [0.525, 10.185, 13.626], [5.653, 8.899, 5.906], [4.717, 10.113, 6.472], [10.487, 3.394, 6.413], [6.21, 4.593, 9.984], [3.217, 4.738, 11.484], [1.613, 6.53, 8.436], [4.602, 6.136, 23.889], [1.419, 6.146, 20.207], [5.373, 6.244, 18.181], [6.041, 9.639, 22.362], [2.222, 0.942, 19.59], [2.561, 6.072, 15.522], [3.815, 4.92, 18.583], [10.18, 2.87, 18.353], [2.329, 7.966, 19.798], [6.206, 2.677, 20.224], [0.873, 2.694, 20.168], [1.247, 4.154, 17.921], [2.161, 6.138, 23.838], [0.791, 2.638, 22.357], [9.853, 9.638, 23.889], [4.926, 0.889, 22.071], [4.075, 9.047, 16.868], [7.61, 4.269, 19.693], [4.616, 7.088, 13.715], [10.175, 7.888, 22.074], [4.825, 9.636, 18.531], [4.927, 7.887, 22.076], [4.13, 7.526, 19.16], [10.177, 4.389, 22.073], [4.973, 8.507, 15.216], [2.161, 2.639, 23.83], [6.404, 8.118, 18.189], [8.707, 4.387, 23.466], [6.044, 2.638, 22.367], [10.301, 9.32, 18.329], [9.853, 6.138, 23.889], [7.662, 8.07, 19.684], [6.123, 0.857, 18.139], [4.926, 4.387, 22.075], [2.202, 0.886, 21.875], [9.291, 7.603, 18.7], [0.792, 6.139, 22.363], [2.161, 9.642, 23.836], [3.454, 4.386, 23.463], [7.412, 2.641, 23.845], [7.454, 4.384, 21.882], [8.621, 9.984, 19.29], [2.242, 4.312, 19.714], [9.31, 5.677, 13.685], [7.454, 0.894, 21.882], [3.363, 2.616, 19.886], [7.453, 7.888, 21.881], [4.602, 9.637, 23.886], [3.455, 0.886, 23.461], [6.409, 4.423, 18.125], [6.041, 6.137, 22.365], [6.626, 9.692, 15.538], [3.456, 7.886, 23.464], [7.411, 9.642, 23.836], [6.241, 9.654, 20.278], [2.204, 4.39, 21.876], [0.91, 9.563, 20.162], [8.706, 7.888, 23.465], [9.855, 2.637, 23.886], [10.175, 0.888, 22.071], [7.81, 6.905, 13.932], [0.677, 0.858, 18.175], [4.602, 2.636, 23.889], [8.983, 2.514, 16.721], [8.67, 2.362, 19.605], [7.314, 0.928, 19.795], [7.412, 6.139, 23.838], [3.413, 9.8, 19.951], [6.676, 6.176, 20.073], [2.204, 7.888, 21.88], [0.791, 9.638, 22.361], [8.707, 0.888, 23.465], [2.145, 7.337, 13.638], [1.413, 7.994, 18.0], [1.713, 0.11, 15.855], [10.481, 6.69, 14.871], [4.741, 2.829, 18.218], [8.849, 9.279, 14.414], [6.68, 1.473, 15.848], [9.376, 3.838, 14.456], [3.078, 9.191, 14.58], [8.62, 1.208, 14.602], [4.452, 5.042, 14.817], [5.012, 3.104, 15.917], [5.304, 6.584, 16.211], [0.947, 6.136, 16.884], [9.276, 4.646, 18.757], [2.979, 5.04, 13.013], [5.895, 4.799, 12.701], [6.324, 7.253, 12.214], [0.679, 1.941, 15.323], [10.325, 9.504, 16.31]]}, "structure_after_r2SCAN": {"cell_angstrom": [10.5, 10.5, 29.0], "elements": "Si O O O O O O O O O Si O Si O O Si Si Si O O O O Si O O O O O Si O O Si O O O Si Si O O O O O O O O Si O Si O O Si Si Si O Si Si Si Si O O Si O O Si O O O Si O O Si O O O Hf Hf Hf O O Hf Hf O O O O Hf O O O Hf O O Hf O O O Hf O O Hf Hf Hf O Hf O O O O Hf O Hf O O O Hf Hf O O O O Hf O Hf O Hf O O O O Hf O O O O O O O Hf O O O O Hf Hf Pr O Dy O Dy Pr Pr O O O Dy O O Dy O O O Pr O O", "tags": "10111111100010110000100100100100111111000100100010111111100011001100011121121111111122221112121212122121122122222111212221212212122211211121122211111111111111111111", "positions_angstrom": [[6.786, 4.398, 11.48], [1.604, 3.578, 8.521], [8.785, 1.687, 9.638], [2.008, 1.58, 12.148], [10.112, 5.1, 9.483], [8.56, 9.632, 9.588], [7.363, 0.537, 11.581], [1.86, 5.064, 10.618], [5.225, 9.65, 10.576], [5.848, 6.997, 8.883], [1.526, 3.075, 6.987], [8.261, 9.441, 5.256], [8.394, 1.766, 11.215], [1.726, 1.472, 6.922], [10.275, 6.414, 11.872], [9.771, 9.228, 10.623], [8.939, 3.014, 5.902], [4.393, 4.19, 6.929], [9.164, 0.213, 7.379], [5.529, 4.785, 5.871], [3.346, 0.878, 10.028], [5.599, 0.946, 6.085], [9.341, 0.075, 5.762], [9.101, 8.788, 11.991], [7.541, 5.536, 7.441], [2.897, 3.779, 6.324], [4.764, 1.239, 12.165], [0.413, 10.182, 5.5], [8.28, 0.438, 8.7], [4.178, 5.993, 10.717], [4.138, 5.215, 8.162], [7.196, 8.347, 5.888], [3.687, 1.797, 17.721], [5.953, 9.488, 12.997], [0.405, 10.397, 10.823], [0.564, 0.808, 12.173], [1.549, 8.187, 8.858], [8.146, 5.346, 11.559], [1.435, 9.415, 7.74], [3.192, 10.084, 5.852], [8.231, 4.339, 5.199], [9.804, 1.853, 12.0], [5.116, 2.912, 7.625], [6.744, 0.899, 8.415], [8.338, 6.9, 9.676], [7.1, 5.345, 5.881], [7.702, 2.66, 6.926], [7.386, 6.855, 8.384], [2.907, 8.67, 9.676], [7.171, 6.848, 5.201], [1.216, 5.088, 9.174], [5.059, 5.653, 9.404], [3.415, 1.782, 11.39], [7.393, 2.949, 11.589], [3.95, 9.938, 9.58], [9.353, 5.991, 10.609], [5.836, 10.559, 11.834], [1.708, 10.411, 6.483], [7.702, 8.119, 7.418], [9.097, 1.572, 5.111], [9.646, 2.793, 14.854], [3.694, 3.363, 11.191], [4.488, 10.1, 8.081], [6.295, 1.896, 7.223], [0.224, 8.152, 9.79], [0.458, 10.362, 13.464], [5.653, 8.899, 5.906], [4.717, 10.113, 6.472], [10.487, 3.394, 6.413], [6.202, 4.631, 9.944], [3.174, 4.882, 11.521], [1.624, 6.56, 8.438], [4.69, 7.075, 23.464], [1.458, 7.056, 19.708], [5.457, 7.125, 17.858], [6.129, 10.578, 21.937], [2.371, 1.838, 19.248], [2.214, 6.772, 15.46], [3.942, 5.784, 18.215], [10.325, 3.638, 17.927], [2.408, 8.887, 19.376], [6.348, 3.616, 19.797], [0.95, 3.583, 19.761], [1.34, 4.957, 17.54], [2.248, 7.077, 23.412], [0.879, 3.578, 21.932], [9.941, 10.577, 23.463], [5.014, 1.828, 21.646], [3.933, 10.071, 16.411], [7.778, 5.196, 19.233], [4.308, 7.479, 13.499], [10.263, 8.828, 21.649], [4.87, 10.558, 18.079], [5.015, 8.826, 21.65], [4.198, 8.457, 18.703], [10.264, 5.328, 21.648], [4.794, 9.141, 14.864], [2.248, 3.578, 23.405], [6.494, 9.006, 17.747], [8.795, 5.326, 23.04], [6.132, 3.577, 21.942], [10.367, 10.262, 17.999], [9.941, 7.077, 23.463], [7.713, 8.998, 19.27], [6.308, 1.743, 17.714], [5.014, 5.326, 21.649], [2.29, 1.825, 21.45], [9.365, 8.462, 18.301], [0.88, 7.078, 21.937], [2.249, 10.581, 23.41], [3.542, 5.325, 23.038], [7.5, 3.58, 23.419], [7.542, 5.323, 21.456], [8.735, 10.866, 19.016], [2.333, 5.196, 19.297], [9.147, 6.143, 13.599], [7.542, 1.832, 21.456], [3.452, 3.546, 19.579], [7.541, 8.827, 21.456], [4.69, 10.576, 23.461], [3.542, 1.825, 23.035], [6.558, 5.344, 17.72], [6.129, 7.076, 21.939], [6.419, 10.424, 15.217], [3.544, 8.826, 23.039], [7.499, 10.58, 23.41], [6.31, 10.595, 19.837], [2.292, 5.329, 21.451], [1.017, 10.487, 19.793], [8.794, 8.826, 23.039], [9.943, 3.576, 23.46], [10.263, 1.826, 21.645], [7.544, 7.207, 13.784], [0.846, 1.703, 17.785], [4.69, 3.574, 23.464], [9.097, 3.003, 16.41], [8.798, 3.318, 19.206], [7.438, 1.853, 19.381], [7.5, 7.078, 23.412], [3.52, 10.663, 19.586], [6.792, 7.095, 19.667], [2.292, 8.827, 21.455], [0.879, 10.577, 21.936], [8.795, 1.827, 23.04], [1.847, 7.745, 13.495], [1.447, 8.966, 17.608], [1.67, 0.511, 15.378], [10.154, 7.346, 14.78], [4.906, 3.696, 17.947], [8.645, 9.675, 14.268], [6.623, 2.174, 15.427], [9.291, 4.268, 14.181], [2.977, 9.69, 14.092], [8.589, 1.66, 14.296], [4.052, 5.661, 14.895], [4.962, 3.824, 15.717], [5.136, 7.388, 15.932], [0.48, 6.999, 16.94], [9.399, 5.544, 18.109], [2.852, 5.316, 12.998], [5.837, 4.935, 12.617], [6.03, 7.337, 12.099], [0.689, 2.372, 14.814], [10.178, 10.226, 16.023]]}, "notes_on_the_results": {"known_limit": "Where our DFT code holds a lanthanide's 4f shell in the core, it uses pslibrary's PAW files with an added f projector. That projector was set by agreement with VASP, so a repeat in VASP isn't wholly independent. "}, "run_times": ["melt and quench of 2 cells with the learned potential PET-MAD, 64 runs (164 atoms): 3,172 to 6,674 s each on 4 vCPUs (AMD EPYC, Intel Xeon).", "r²SCAN relaxation in our DFT code, 128 runs (164 atoms): 151 to 1,107 s each on 16 vCPUs (AMD EPYC, Intel Xeon).", "HSE06 single point in our DFT code, 4 runs (164 atoms): 592 to 872 s each on 16 vCPUs (AMD EPYC, Intel Xeon)."]}